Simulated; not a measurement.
{"formula": "NdVGe3", "space_group": "P6_3/mmc", "property": "Bader charges", "method": {"name": "r²SCAN, with Bader's analysis of the density", "program": "our DFT code", "known_error": "In our tests on ten compounds of lanthanides with 4f in the core, our DFT code's charge on the lanthanide was 0.03 to 0.08 e higher than VASP's, and no other element's differed by more."}, "notes": ["A Bader charge is not an oxidation state: in a salt it's usually smaller, and in an alloy it also counts how the atoms share the space.", "Our own script averages the atoms' charges, and gives any maximum of the density on a bond between two like atoms of a non-metal or metalloid to those atoms.", "Electrons between the atoms, as in an electride, count as an atom's unless the density has a maximum there.", "The remaining notes are on the crystal's structure and ground state.", "Nd is calculated as trivalent, with its 4f electrons held in the core, so their moment and levels are left out. Its PAW file is pslibrary's, regenerated with an added f projector that was set by agreement with VASP.", "r²SCAN can give a metal moments that are too large, or that the real one lacks, and can choose the wrong order."], "structure": {"cell": {"a": 6.216, "c": 5.746}, "sites": [["Nd", "2c", "1/3", "2/3", 0.25], ["V", "2a", 0, 0, 0], ["Ge", "6h", 0.8029, 0.6058, 0.25]], "relaxed_in": "r²SCAN", "starting_structure": "a calculated one from the Materials Project"}, "values": {"mean_charges_e": {"Nd": 1.58, "V": 0.87, "Ge": -0.81}, "mean_basin_volumes_Å3": {"Nd": 19.4, "V": 11.7, "Ge": 21.7}}, "ground_state": {"method": "r²SCAN", "program": "our DFT code", "energy_above_hull_meV_per_atom": 0, "magnetic_order_without_4f_moments": "antiferromagnetic"}, "run_times": {"this_property": ["Our DFT code, r²SCAN single point with Bader charges (10 atoms, 576 k-points, spin-polarised): 27 s on 16 vCPUs (AMD EPYC)."]}}